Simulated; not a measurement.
{"material": "amorphous SiO₂/largely crystalline HfO₂ with an oxide layer of 75% Ho and 25% Nb", "family": "dipole layers between amorphous silica and largely crystalline hafnia", "design": {"dopant": "Nb", "codopant": "Ho", "share": 75}, "added_cations_1e14_per_cm2": {"Ho": 5.44, "Nb": 1.81}, "method": "Learned potentials made this structure. NEP89 quenched the two films, and PET-MAD relaxed them, and then, with every mass set to 25 u, melted the middle of the stack at 5000 K, held it at 3200 K for 4.5 ps, cooled it to 1400 K in 9 ps and then to 100 K, and relaxed it. r²SCAN in our DFT code at 500 eV (PAW, Γ point, dipole correction) then relaxed it for up to 12 steps, towards 0.12 eV/Å. Atoms tagged 0 stayed where the potentials put them, and those tagged 2 moved as one body. The undoped stacks' and crystalline oxides' values were calculated beforehand in our DFT code, with the same PAW files. A threshold shift is the vacuum step of a blank, which is the same stack with a layer of HfO₂, less this stack's. The learned potential is poor for open 4f shells, so it melted Y in place of Ho, and only the DFT relaxation tells the two apart. There Ho is trivalent, with its 4f electrons held in the core, so their levels are left out of the gap.", "check_against_measurements": "This method missed its check: for six elements, differences between mean shifts were 0.32 V off, where 0.25 was allowed and predicting no change gives 0.44. That supports a large change's direction, and not its size. The other quantities are unchecked. No measured shift was compared for Ho. No measured shift was compared for Nb.", "limits": "There is no silicon channel, gate metal or fixed charge, and the layer was put at the interface by hand. The potentials have no explicit long-range electrostatics. PET-MAD's energies favour large dipoles more than r²SCAN's do, so it probably exaggerates differences between layers. The slab's free faces can set its gap. The melt's height is fixed by an assumed volume for each oxide, which the added thickness mostly repeats.", "note": "This is one small glass. Its step scatters from glass to glass by 0.6 to 1.2 V, depending on the layer, so only the mean of many is a prediction. A state's shares are as our DFT code divides it among the atoms, and another division would give other shares.", "caution": "Some of these results are doubtful; see the notes after them.", "zero_of_the_shifts": "The blank only adds HfO₂ to HfO₂, which should shift nothing, yet its vacuum step lies 0.26 ± 0.05 V from that of the stack with no layer, for an unknown cause. So the zero of these shifts is unsure by about that much, and those from the blank were mostly more negative than the measured ones.", "threshold_shift_of_all_cells_V": {"mean": -0.393, "standard_error": 0.077, "cells": 127, "mean_from_the_stack_with_no_layer": -0.137}, "r2SCAN": {"vacuum_step_hafnia_less_silica_eV": -1.32, "slab_gap_eV": 3.498, "highest_filled_state_shares": {"Si": 0.01, "O": 0.94, "Hf": 0.02, "Ho": 0.03, "Nb": 0.0}, "lowest_empty_state_shares": {"Si": 0.0, "O": 0.31, "Hf": 0.02, "Ho": 0.01, "Nb": 0.65}, "threshold_shift_V": -0.612, "largest_force_left_eV_per_angstrom": 0.113, "dopants": {"Ho": {"effective_coordination_number": 5.19, "oxygen_bond_angstrom": 2.26, "share_of_its_oxygens_on_Si": 0.12, "share_of_its_oxygens_on_Hf": 0.81}, "Nb": {"effective_coordination_number": 4.65, "oxygen_bond_angstrom": 1.926, "share_of_its_oxygens_on_Si": 0.12, "share_of_its_oxygens_on_Hf": 0.62}}, "Si_O_Si_bridges": 46, "oxygens_on_one_Si": 4, "O_O_bonds": 0}, "structure_from_the_learned_potentials": {"cell_angstrom": [10.5, 10.5, 29.0], "elements": "Si O O O O Si Si O O O Si O Si O O Si Si O Si Si O O O O O O O Si O O Si O O O O O O O Si O Si Si O O Si O Si O O O O Si O O O O Si O O O Si O O Si O O Si O O Si Si Si O Hf Hf O O O O O O O O Hf O Hf O O O O O Hf O Hf O Hf O O O O O Hf Hf O O Hf Hf O O O O O Hf Hf O O O O Hf Hf O O O O Hf Hf O O O O Hf Hf O O Hf Hf O Hf Hf O O O Hf O O O Ho O Ho O O O O Nb Nb O O Ho O Ho O O Ho O Ho O", "tags": "0000010110110111001010101011001011000011011001010110110111100001101001002212221211111122212121211221211122121112221111221221121112222221122122111111111111111111111111", "positions_angstrom": [[2.89, 8.423, 5.578], [7.888, 6.806, 5.926], [8.286, 2.009, 6.905], [9.665, 8.575, 5.43], [4.387, 8.602, 5.003], [8.944, 2.979, 11.381], [6.776, 9.222, 8.46], [4.157, 3.516, 9.43], [4.032, 3.83, 15.338], [8.072, 8.752, 7.596], [0.385, 9.478, 11.994], [0.237, 5.521, 10.479], [1.938, 3.24, 6.645], [7.309, 0.064, 9.27], [8.582, 6.053, 12.456], [9.244, 5.55, 9.739], [1.843, 8.073, 8.119], [3.144, 2.26, 6.166], [8.401, 7.44, 11.716], [1.388, 6.0, 6.12], [5.948, 2.076, 10.326], [4.971, 0.527, 5.413], [9.512, 8.54, 12.247], [1.742, 9.541, 5.221], [3.895, 0.02, 14.939], [8.966, 5.626, 8.115], [8.631, 7.007, 10.172], [8.395, 5.048, 13.684], [0.643, 9.047, 7.578], [0.4, 2.81, 6.341], [0.487, 1.224, 9.896], [2.182, 4.626, 5.882], [4.251, 8.331, 11.483], [6.946, 4.925, 14.312], [7.006, 9.18, 5.168], [5.868, 2.868, 5.857], [1.496, 6.551, 7.652], [10.315, 5.756, 5.822], [2.769, 7.858, 11.068], [6.096, 8.324, 9.617], [8.16, 8.385, 6.002], [6.89, 0.83, 10.651], [8.09, 1.578, 11.448], [10.125, 0.452, 5.95], [8.85, 5.644, 6.491], [2.106, 1.486, 9.784], [0.329, 9.528, 6.04], [2.286, 8.34, 9.61], [4.987, 1.571, 7.917], [10.365, 2.399, 10.851], [2.714, 6.261, 11.104], [9.874, 1.693, 6.922], [0.231, 10.28, 10.592], [6.042, 10.265, 11.512], [2.157, 7.042, 5.143], [8.869, 3.553, 12.944], [5.783, 8.7, 11.174], [2.138, 3.758, 10.908], [6.893, 7.918, 12.049], [5.635, 9.435, 7.333], [4.702, 1.822, 6.324], [6.578, 3.609, 8.219], [3.113, 8.473, 7.195], [1.567, 5.161, 11.385], [0.549, 10.371, 13.295], [1.97, 3.516, 8.23], [2.634, 3.027, 9.597], [10.328, 1.296, 8.407], [8.047, 4.34, 6.027], [5.454, 2.719, 8.964], [7.188, 3.207, 6.749], [5.518, 9.542, 5.72], [3.431, 2.125, 22.169], [10.43, 0.654, 23.563], [10.202, 4.703, 16.302], [6.926, 2.124, 22.174], [5.175, 4.612, 23.939], [5.181, 7.053, 23.99], [2.632, 2.127, 14.137], [5.182, 9.861, 23.936], [7.184, 1.33, 19.309], [1.381, 8.84, 15.647], [8.623, 9.097, 20.086], [3.357, 9.63, 19.873], [5.183, 8.588, 20.359], [8.584, 2.39, 18.165], [10.427, 4.652, 21.982], [10.425, 7.376, 22.177], [10.435, 9.904, 21.978], [7.895, 1.06, 16.82], [1.683, 9.859, 23.933], [5.207, 7.363, 18.345], [3.428, 4.653, 21.984], [3.375, 4.647, 19.87], [10.428, 2.127, 22.176], [7.023, 4.976, 19.761], [1.639, 8.652, 20.418], [3.428, 7.374, 22.18], [8.676, 4.612, 23.938], [8.58, 6.296, 19.907], [6.933, 7.372, 22.171], [1.556, 2.162, 18.466], [8.656, 7.658, 18.22], [1.668, 3.467, 20.329], [1.682, 1.8, 23.986], [3.431, 0.654, 23.561], [5.296, 2.212, 18.76], [8.674, 7.056, 23.997], [0.007, 8.661, 18.27], [8.589, 3.605, 20.054], [6.635, 3.668, 18.141], [3.434, 9.898, 21.979], [6.929, 5.906, 23.566], [8.677, 3.242, 22.465], [5.239, 3.468, 20.395], [10.083, 6.242, 17.631], [6.993, 6.255, 17.948], [2.16, 1.407, 16.766], [6.927, 0.656, 23.565], [8.678, 8.492, 22.462], [4.576, 6.498, 16.726], [1.676, 4.608, 23.938], [8.682, 9.865, 23.93], [10.286, 0.556, 15.581], [1.711, 0.275, 15.147], [1.678, 8.49, 22.462], [9.437, 5.668, 14.747], [10.108, 1.167, 18.868], [3.458, 3.17, 18.467], [5.176, 1.805, 23.992], [5.177, 3.244, 22.464], [5.181, 8.49, 22.463], [1.672, 7.051, 23.992], [6.929, 9.902, 21.981], [10.424, 5.904, 23.568], [6.721, 10.015, 19.904], [0.075, 3.549, 18.051], [1.679, 3.242, 22.462], [3.425, 5.904, 23.569], [1.556, 4.961, 13.01], [8.676, 1.805, 23.991], [6.93, 4.65, 21.983], [0.089, 9.915, 19.771], [8.567, 3.513, 16.374], [7.953, 10.233, 14.401], [5.114, 1.394, 16.931], [6.684, 10.013, 16.06], [1.94, 0.536, 19.583], [5.976, 4.896, 16.208], [1.704, 5.326, 15.936], [8.533, 4.184, 10.347], [3.473, 8.514, 18.223], [0.489, 3.252, 15.033], [4.454, 1.795, 15.179], [2.136, 3.978, 14.573], [6.606, 8.928, 18.196], [8.289, 8.339, 16.368], [1.791, 7.331, 17.25], [5.055, 5.895, 19.7], [9.663, 9.03, 14.868], [2.07, 5.906, 19.103], [6.114, 1.859, 14.477], [10.482, 5.086, 19.736], [1.64, 8.452, 12.039], [8.651, 1.768, 14.829], [4.84, 0.528, 19.739]]}, "structure_after_r2SCAN": {"cell_angstrom": [10.5, 10.5, 29.0], "elements": "Si O O O O Si Si O O O Si O Si O O Si Si O Si Si O O O O O O O Si O O Si O O O O O O O Si O Si Si O O Si O Si O O O O Si O O O O Si O O O Si O O Si O O Si O O Si Si Si O Hf Hf O O O O O O O O Hf O Hf O O O O O Hf O Hf O Hf O O O O O Hf Hf O O Hf Hf O O O O O Hf Hf O O O O Hf Hf O O O O Hf Hf O O O O Hf Hf O O Hf Hf O Hf Hf O O O Hf O O O Ho O Ho O O O O Nb Nb O O Ho O Ho O O Ho O Ho O", "tags": "0000010110110111001010101011001011000011011001010110110111100001101001002212221211111122212121211221211122121112221111221221121112222221122122111111111111111111111111", "positions_angstrom": [[2.89, 8.423, 5.578], [7.888, 6.806, 5.926], [8.286, 2.009, 6.905], [9.665, 8.575, 5.43], [4.387, 8.602, 5.003], [8.838, 2.931, 11.383], [6.776, 9.222, 8.46], [4.138, 3.505, 9.442], [3.585, 3.644, 15.362], [8.072, 8.752, 7.596], [0.199, 9.483, 11.985], [0.144, 5.484, 10.468], [1.938, 3.24, 6.645], [7.296, 0.053, 9.27], [8.41, 5.982, 12.426], [9.164, 5.497, 9.733], [1.843, 8.073, 8.119], [3.144, 2.26, 6.166], [8.266, 7.365, 11.677], [1.388, 6.0, 6.12], [5.947, 2.082, 10.32], [4.971, 0.527, 5.413], [9.382, 8.457, 12.188], [1.742, 9.541, 5.221], [3.369, -0.144, 14.852], [8.966, 5.626, 8.115], [8.513, 6.941, 10.142], [8.029, 4.964, 13.612], [0.643, 9.047, 7.578], [0.4, 2.81, 6.341], [0.431, 1.234, 9.92], [2.182, 4.626, 5.882], [4.16, 8.304, 11.468], [6.529, 4.835, 14.103], [7.006, 9.18, 5.168], [5.868, 2.868, 5.857], [1.496, 6.551, 7.652], [10.315, 5.756, 5.822], [2.642, 7.877, 11.141], [6.047, 8.318, 9.585], [8.16, 8.385, 6.002], [6.832, 0.797, 10.643], [8.049, 1.486, 11.457], [10.125, 0.452, 5.95], [8.85, 5.644, 6.491], [2.051, 1.512, 9.837], [0.329, 9.528, 6.04], [2.224, 8.266, 9.634], [4.987, 1.571, 7.917], [10.297, 2.404, 10.882], [2.514, 6.3, 11.34], [9.874, 1.693, 6.922], [0.112, 10.283, 10.572], [5.93, 10.244, 11.455], [2.157, 7.042, 5.143], [8.586, 3.49, 12.924], [5.682, 8.676, 11.135], [2.126, 3.815, 10.912], [6.775, 7.877, 12.01], [5.635, 9.435, 7.333], [4.702, 1.822, 6.324], [6.578, 3.609, 8.219], [3.113, 8.473, 7.195], [1.415, 5.13, 11.447], [0.175, 10.385, 13.278], [1.97, 3.516, 8.23], [2.604, 3.043, 9.619], [10.328, 1.296, 8.407], [8.047, 4.34, 6.027], [5.442, 2.727, 8.963], [7.188, 3.207, 6.749], [5.518, 9.542, 5.72], [2.715, 1.889, 22.06], [9.714, 0.419, 23.453], [9.651, 4.479, 16.274], [6.21, 1.888, 22.064], [4.46, 4.376, 23.83], [4.466, 6.817, 23.88], [2.14, 2.007, 14.163], [4.466, 9.626, 23.826], [6.499, 1.098, 19.187], [0.793, 8.644, 15.595], [7.921, 8.863, 19.955], [2.676, 9.357, 19.762], [4.498, 8.358, 20.247], [7.913, 2.195, 18.08], [9.712, 4.417, 21.873], [9.709, 7.14, 22.067], [9.72, 9.668, 21.868], [7.342, 0.872, 16.69], [0.967, 9.623, 23.824], [4.57, 7.133, 18.098], [2.712, 4.417, 21.874], [2.685, 4.438, 19.766], [9.712, 1.891, 22.066], [6.345, 4.764, 19.665], [0.945, 8.403, 20.305], [2.713, 7.138, 22.07], [7.96, 4.376, 23.828], [7.902, 6.075, 19.859], [6.217, 7.136, 22.061], [0.874, 1.929, 18.452], [8.0, 7.444, 18.144], [0.966, 3.232, 20.236], [0.967, 1.564, 23.876], [2.715, 0.418, 23.451], [4.614, 2.002, 18.656], [7.959, 6.821, 23.888], [-0.649, 8.463, 18.167], [7.894, 3.388, 19.972], [5.995, 3.445, 18.034], [2.719, 9.663, 21.869], [6.213, 5.67, 23.457], [7.961, 3.006, 22.355], [4.554, 3.255, 20.29], [9.435, 6.014, 17.614], [6.416, 6.028, 17.848], [1.549, 1.172, 16.781], [6.212, 0.421, 23.455], [7.962, 8.256, 22.352], [4.211, 6.331, 16.412], [0.96, 4.373, 23.828], [7.967, 9.629, 23.82], [9.727, 0.353, 15.527], [1.198, 0.074, 15.144], [0.962, 8.254, 22.352], [8.958, 5.571, 14.783], [9.422, 0.954, 18.816], [2.77, 2.95, 18.394], [4.46, 1.569, 23.883], [4.462, 3.008, 22.355], [4.466, 8.254, 22.354], [0.956, 6.815, 23.882], [6.213, 9.666, 21.872], [9.708, 5.669, 23.458], [6.009, 9.785, 19.782], [-0.609, 3.32, 18.006], [0.964, 3.006, 22.353], [2.71, 5.668, 23.46], [1.197, 4.819, 13.033], [7.961, 1.569, 23.882], [6.214, 4.414, 21.873], [-0.599, 9.699, 19.689], [7.943, 3.366, 16.259], [7.436, 10.072, 14.291], [4.58, 1.158, 16.834], [6.148, 9.828, 15.952], [1.252, 0.282, 19.52], [5.59, 4.695, 16.037], [1.171, 5.146, 16.006], [8.453, 4.121, 10.315], [2.794, 8.212, 18.11], [0.004, 3.092, 15.008], [3.971, 1.622, 15.088], [1.676, 3.841, 14.632], [5.93, 8.729, 18.046], [7.724, 8.186, 16.284], [1.015, 7.162, 17.257], [4.354, 5.652, 19.451], [9.133, 8.887, 14.82], [1.347, 5.68, 19.056], [5.642, 1.719, 14.412], [9.786, 4.854, 19.672], [1.555, 8.604, 12.066], [8.134, 1.573, 14.741], [4.131, 0.292, 19.584]]}, "notes_on_the_results": {"known_limit": "Where our DFT code holds a lanthanide's 4f shell in the core, it uses pslibrary's PAW files with an added f projector. That projector was set by agreement with VASP, so a repeat in VASP isn't wholly independent. "}, "run_times": ["melt and quench of 2 cells with the learned potential PET-MAD, 64 runs (166 atoms): 2,017 to 4,886 s each on 4 vCPUs (AMD EPYC, Intel Xeon).", "r²SCAN relaxation in our DFT code, 128 runs (166 atoms): 128 to 1,450 s each on 16 vCPUs (AMD EPYC, Intel Xeon).", "HSE06 single point in our DFT code, 4 runs (166 atoms): 413 to 630 s each on 16 vCPUs (AMD EPYC)."]}